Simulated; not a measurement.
{"formula": "Na3Pb2PaTe6", "space_group": "C2/m", "property": "refractive index and optical absorption", "method": {"name": "r²SCAN+rVV10 by independent particles, moved to HSE06's gap, without excitons, local fields, phonons or spin–orbit coupling", "program": "dft", "known_error": "In our tests on 54 crystals with direct gaps over 1.2 eV, it missed the refractive index measured below the gap by 3% on average, while Abbe numbers were about a quarter too high, and absorption near the edge was often only half the measured."}, "notes": ["The onsets share the error of HSE06's gap. In our three tests on gaps that end in an empty f level, HSE06 without spin–orbit coupling lay 0 to 1.1 eV above the measured optical gap.", "Coordinates of k are in the reciprocal axes of the conventional cell.", "The remaining notes are on the crystal's structure and ground state.", "Few compounds of Pa have been made, so a missing competing phase is likelier than usual.", "Without spin–orbit coupling, the gap in r²SCAN+rVV10 of a compound of Pb, Bi or Po can be far wider than the real one, as it is in PbTe and Bi₂Te₃.", "With spin–orbit coupling a gap in r²SCAN+rVV10 is usually too narrow, so it needn't be nearer the real one than the gap without."], "caution": "Some of these results are doubtful; see the notes after them.", "structure": {"cell": {"a": 7.876, "b": 13.644, "c": 7.757, "beta": 109.88}, "sites": [["Na", "2a", 0, 0, 0], ["Na", "4g", 0, 0.3245, 0], ["Pb", "4h", 0, 0.1648, 0.5], ["Pa", "2d", 0, 0.5, 0.5], ["Te", "4i", 0.2689, 0, 0.7402], ["Te", "8j", 0.2364, 0.3433, 0.74]], "relaxed_in": "r²SCAN+rVV10", "starting_structure": "a calculated one from the Alexandria database"}, "values": {"refractive_index_at_long_wavelengths": 2.91, "electronic_permittivity": 8.46, "refractive_index_at_589_nm": 3.55, "refractive_index_at_589_nm_by_polarisation": {"perpendicular to the ab plane": 3.09, "along b": 3.76, "along a": 3.77}, "birefringence_at_long_wavelengths": 0.307, "birefringence_at_589_nm": 0.678, "abbe_number": null, "onset_of_direct_absorption_at_1_per_μm_eV": 2.13, "onset_above_band_gap_eV": 0.35, "onset_of_direct_absorption_at_10_per_μm_eV": 2.33, "direct_absorption_at_589_nm_per_μm": 0.6, "efficiency_of_an_ideal_solar_cell_0.5_μm_thick_by_direct_absorption_percent": 17.1}, "ground_state": {"method": "r²SCAN+rVV10", "program": "dft", "energy_above_hull_meV_per_atom": 0, "magnetic_order": "none"}, "notes_on_the_results": {"notes": ["Every transition is moved up by 0.71 eV, which makes the least direct gap 1.85 eV, as in HSE06. The band gap in HSE06 is 1.78 eV, and without phonons nothing is absorbed between the two.", "The transition across r²SCAN+rVV10's least direct gap, at the zone-boundary point k = (0, 1, 0), is forbidden or nearly so: its Kane energy 2|p|²/m is under 0.01 eV. The first transition at that point whose mean Kane energy is 1 eV or more lies 1.56 eV higher.", "Some polarisation reaches 1 per μm at 2.12 eV, and at 2.20 eV all of them do, a spread of 0.08 eV. The first polarisation lies nearly perpendicular to the bc plane and the last at 7° from c, 77° apart.", "Up to 9 eV, the mean ε₂, smoothed by 0.1 eV, has peaks of 6.5 at 2.6 eV, 16 at 4.4 eV and 5.9 at 6.6 eV.", "Light of 589 nm lies above the direct gap, so the index there is the real part of a complex one, which we haven't tested and which can change fast with the wavelength. The mean index rises by 0.2301 from 656 to 486 nm, for an Abbe number of 11.1, which doesn't count, since the crystal absorbs at or near those wavelengths.", "Sunlight (AM1.5G) offers 20.1 mA/cm² above the band gap of 1.78 eV, of which a film 500 nm thick on a mirror, with no reflection at its front, absorbs 12.6 by direct transitions. With only the radiative loss of a perfect absorber with that gap, a film's efficiency would be 17.1%.", "If p, d or f levels of Pb, Pa and Te form a band edge, spin–orbit coupling mixes them, which can brighten a weak or forbidden transition, though not one that parity forbids, and can shrink the spread between polarisations. r²SCAN+rVV10 misplaces the f levels of Pa, so the transitions from or to them are unreliable.", "Spin–orbit coupling, which is left out, narrows the least direct gap by 0.21 eV, and may move the onsets by as much. The absorption at 589 nm could then be much stronger."]}, "run_times": {"this_property": ["HSE06 single point with band energies (12 atoms, 36 k-points, bands at 6 k-points): 4.7 min on 16 vCPUs (Intel Xeon).", "r²SCAN+rVV10 single point with independent-particle optics (12 atoms, 40 k-points, 162 bands, k·p interpolation between the k-points): 3.2 min on 4 vCPUs (Intel Xeon).", "r²SCAN+rVV10 single point with independent-particle optics (12 atoms, 40 k-points, 1 k-point for the optics, 32 empty bands): 83 s on 4 vCPUs (Intel Xeon).", "Together these used 94 vCPU-minutes."]}}